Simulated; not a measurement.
{"formula": "Cs4HgSb2", "space_group": "R-3m", "property": "Mössbauer parameters", "of": {"nucleus": "121Sb"}, "method": {"name": "r²SCAN+rVV10", "program": "dft", "known_error": "In our tests its isomer shifts missed 16 measured ones by 0.5 mm/s on average, and its quadrupole couplings missed 83 measured ones of various elements, three of them Sb's, by 10% in the median."}, "notes": ["The parameters are for atoms at rest. Velocities are for the γ ray of 37.13 keV. The coupling is eQVzz, for the ground level's tabulated quadrupole moment Q of −543 mb (Stone, IAEA, INDC(NDS)-0833, 2021).", "The isomer shift is against InSb, from the density at the nucleus by a straight line that is fitted to the measured shifts of 16 sites. In our tests that line put InSb itself at +0.47 mm/s, and not at zero. How well it ranks similar crystals hasn't been tested.", "Spin–orbit coupling is left out, which can move the gradients at and beside Hg and Sb. In our tests it moved some heavy elements' by next to nothing, and Bi's in Bi₂Se₃ by over half.", "The remaining notes are on the crystal's structure and ground state.", "Without spin–orbit coupling, a narrow gap in r²SCAN+rVV10 of a compound of Sb, Te, Hg or Tl can be too wide as well as too narrow."], "structure": {"cell": {"a": 6.451, "c": 31.14}, "sites": [["Cs", "6c", 0, 0, 0.2067], ["Cs", "6c", 0, 0, 0.3749], ["Hg", "3a", 0, 0, 0], ["Sb", "6c", 0, 0, 0.0853]], "relaxed_in": "r²SCAN+rVV10", "starting_structure": "a calculated one from the Open Quantum Materials Database"}, "values": {"sites": {"Sb": {"isomer_shift_mm_per_s": 0.34, "quadrupole_coupling_mm_per_s": -10.11, "Vzz_1e21_V_per_m2": 23.0, "asymmetry": 0, "Vzz_axis": "along c (towards a neighbouring Hg)"}}}, "ground_state": {"method": "r²SCAN+rVV10", "program": "dft", "energy_above_hull_meV_per_atom": 0, "magnetic_order": "none"}, "notes_on_the_results": {"notes": ["By Löwdin's projections, Sb's valence shell holds 1.68 s and 4.05 p electrons, of which the p orbital along the axis of Vzz holds 1.19 electrons, and the two across it 1.43 each on average. These counts move charge from anions to cations, so they compare only between sites with like neighbours, and to about 0.03 electron. In our tests such counts followed large changes of a gradient, but not always those of about 10%. In a few test crystals an s electron was worth about −19 mm/s of shift, and a p electron +1."]}, "run_times": {"this_property": ["r²SCAN+rVV10 single point with electric field gradients (7 atoms, 108 k-points): 13 s on 4 vCPUs (AMD EPYC).", "r²SCAN+rVV10 single point (7 atoms, 108 k-points): 19 s on 4 vCPUs (AMD EPYC).", "Together these used 2.1 vCPU-minutes."]}}